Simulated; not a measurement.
{"formula": "SrPuCl6", "space_group": "R-3", "property": "relaxed structure and formation energy", "method": {"name": "r²SCAN+rVV10", "program": "dft", "known_error": "On compounds of Pa to Cm in our tests, with or without rVV10, it missed over 50 measured formation enthalpies by 0.07 to 0.08 eV per atom and 147 volumes by 2.2% on average."}, "notes": ["A learned potential took the relaxation's first steps, and DFT finished it. No distortion of lower symmetry was looked for, except any that an order of spins or orbitals brings, so the crystal may be unstable against one.", "The values with spin–orbit coupling rest on a further run, with no atom moved and the spins started along c. All the others leave it out. With Pa to Cm we haven't tested the coupling's effect on the formation energy against measurement, and it can differ much between functionals and between programs.", "The hull is built from a list of measured and predicted phases of these elements, in the same method. Most of those were relaxed by a learned potential and then loosely by DFT, which in a few left the potential's cell as it was.", "In our tests the cohesive energies of Th to Cm missed by up to 1 eV per atom.", "The density takes Pu's mass number as 244.", "Our list of phases has no other structure of this formula, so none was compared.", "A partly filled 5f shell has several states in r²SCAN, and a calculation can end in one that is up to 0.1 eV per atom above the lowest, with another gap and another ranking of the magnetic orders.", "The moments on plutonium are the spins alone, without the orbital moment, which opposes the spin and is usually as large or larger. The real moments on plutonium, and their order, may be quite different, or they may vanish.", "Plutonium has no stable isotope, so this crystal is radioactive.", "r²SCAN+rVV10 can choose the wrong magnetic order, or give one to a crystal that really has none."], "caution": "Some of these results are doubtful; see the notes after them.", "structure": {"cell": {"a": 6.558, "c": 19.209}, "sites": [["Sr", "3a", 0, 0, 0], ["Pu", "3b", 0, 0, 0.5], ["Cl", "18f", 0.0284, 0.3323, 0.4195]], "relaxed_in": "r²SCAN+rVV10", "before_relaxation": {"source": "a calculated one from the Open Quantum Materials Database", "space_group": "R-3", "cell": {"a": 6.786, "c": 18.961}, "sites": [["Sr", "3a", 0, 0, 0], ["Pu", "3b", 0, 0, 0.5], ["Cl", "18f", 0.0112, 0.3167, 0.4211]]}}, "values": {"formation_energy_eV_per_atom": -2.402, "energy_above_hull_meV_per_atom": 42, "cohesive_energy_eV_per_atom": 4.09, "band_gap_eV": 1.15, "gap_is_direct": false, "least_direct_gap_eV": 1.24, "density_g_per_cm3": 3.79, "volume_Å3_per_atom": 29.81, "magnetic_order": "ferromagnetic", "kind_of_order_is_decided_in_this_method": false, "net_moment_μB_per_formula_unit": 4.0, "formation_energy_with_spin_orbit_eV_per_atom": -2.42, "band_gap_with_spin_orbit_eV": 1.25, "dimensions_of_bonding": 3, "is_polar": false, "nearest_neighbours_Å": {"Pu–Cl": 2.6, "Sr–Cl": 2.9}, "neighbours": {"Sr": "6 Cl at 2.90 Å [SrCl₆ octahedron]", "Pu": "6 Cl at 2.60 Å [PuCl₆ octahedron]", "Cl": "1 Pu at 2.60 Å and 1 Sr at 2.90 Å"}, "lowest_mixture_of_other_formulas": [{"formula": "PuCl4", "space_group": "C2/c", "share_of_atoms": 0.625, "formation_energy_eV_per_atom": -2.151, "structure_is_by_analogy": true}, {"formula": "SrCl2", "space_group": "Pnma", "share_of_atoms": 0.375, "formation_energy_eV_per_atom": -2.932, "structure_is_by_analogy": true}], "energy_above_that_mixture_meV_per_atom": 42}, "notes_on_the_results": {"notes": ["The lowest orders that were compared lie within 1 meV per magnetic atom of each other, so in this method the crystal would order only below about 10 K, if at all, unless other pairs of spins couple more strongly.", "Through its 6 Cl, Sr shares corners with 6 Pu. Through its 6 Cl, Pu shares corners with 6 Sr.", "The formation energy is relative to fcc Sr (ferromagnetic in r²SCAN+rVV10, unlike the real metal; the moments lower that metal by about 8 meV per Sr atom), distorted δ-Pu (not its usual form, antiferromagnetic in r²SCAN+rVV10, unlike the real metal) and Cl₂ molecules.", "The SrCl₂ in the mixture lies 9 meV per atom below a measured form, which is in space group Fm-3m (COD 1541509).", "The magnetic order is undecided, since the lowest states are too close to rank with confidence.", "The gap depends on the order: in r²SCAN+rVV10 and on the same k-points, another state, with opposed spins and no net moment, has a gap that is 0.07 eV wider.", "The band gap is indirect, from Γ to the zone-boundary point k = (0, 0, 1.5). Both edges of the gap belong to the majority spin. The least direct gap within one spin lies at Γ. r²SCAN puts the filled 5f levels of plutonium too high and the empty ones too low, so the real gap may be much wider than r²SCAN's, as it was by 1.5 to 2 eV in our tests of three dioxides. Here k is in the reciprocal axes of the conventional cell."]}, "run_times": {"relaxation_and_ground_state": ["The learned potential PET-OMat, first guess at the structure, which DFT may not use (8 atoms): 9 s on 4 vCPUs (Intel Xeon).", "r²SCAN+rVV10 single point, 4 runs (spin-polarised): from 34 s (8 atoms, 50 k-points, light settings) to 82 s (16 atoms, 25 k-points, light settings) on 4 vCPUs (Intel Xeon), summing to 4.0 min.", "r²SCAN+rVV10 single point, 5 runs (spin-polarised): from 22 s (8 atoms, 200 k-points) to 74 s (16 atoms, 100 k-points) on 16 vCPUs (Intel Xeon), summing to 3.2 min.", "r²SCAN+rVV10 relaxation (8 atoms, 50 k-points, spin-polarised, 7 steps): 1.8 min on 16 vCPUs (Intel Xeon).", "r²SCAN+rVV10 single point with band energies, 2 runs (8 atoms, 200 k-points, spin-polarised): 31 s (bands at 13 k-points) and 56 s (bands at 63 k-points) on 16 vCPUs (Intel Xeon).", "r²SCAN+rVV10 single point with band energies (8 atoms, 25 k-points, bands at 12 k-points, spin-polarised): 89 s on 4 vCPUs (Intel Xeon).", "r²SCAN+rVV10+SOC single point with band energies (8 atoms, 25 k-points, bands at 12 k-points): 53 s on 16 vCPUs (Intel Xeon).", "Together these used 2.3 vCPU-hours."]}}